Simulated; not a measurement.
{"pair": "Y–Te", "atomic_numbers": [39, 52], "series": ["Short-range repulsion between Y and another atom", "Short-range repulsion between Te and another atom"], "about": "The energy of two neutral atoms as they're pushed together, over that of the separate atoms in the same method. It sets how an ion scatters and slows in plasma etching, sputtering and implantation. Each value is that of the lowest electronic state found with the nuclei at rest. A real collision can be too fast to stay in that state, and can eject electrons, and in a solid the neighbours change the last few eV.", "method": "All-electron calculations in PySCF, spin-unrestricted, with scalar relativity (spin-free X2C), Gaussian nuclei, density fitting and no spin–orbit coupling. The basis is Dyall's uncontracted all-electron triple-zeta one, to which we added even-tempered diffuse functions, and d and f functions in its gaps. It has no counterpoise correction. Of the functionals, r²SCAN is the main one, and only ωB97M-V has a term for dispersion.", "search": "At each distance r²SCAN searched the spins and the numbers of filled σ, π, δ and φ orbitals, in the like double-zeta basis, with real orbitals and the symmetry C2v. It moved one electron at a time, tried the neighbouring distances' configurations and orbitals, and tried opposite spins on the two atoms. The other methods ranked up to twelve of its configurations within 2 eV of its lowest, in that basis. Its own lowest few and each of theirs were then run in the triple-zeta basis, where each method gives its lowest. They all start from r²SCAN's orbitals, so they can miss a state that it puts higher or lacks, as where Hartree–Fock would part the two spins further, or slide into another of the same symmetry. No solution's stability was tested, so one may be a saddle point, and too high. For each free atom, up to eight within 2 eV were run in every method. A d-block atom was also run from every high-spin filling of its s and d orbitals, and of their hybrids. Under about 100 eV, Hartree–Fock then made a like search of its own for the pair, and gives the lower of its two results. MP2 and CCSD(T) weren't run on that search's states.", "correlated_methods": "CCSD(T) is unrestricted MP2 in the triple-zeta basis, plus the difference between CCSD(T) and MP2 in the double-zeta one, without its highest empty orbitals. For the pair it's the lowest over the configurations that are lowest in r²SCAN, ωB97M-V or MP2. A run with an amplitude over 0.6 has broken down, and isn't counted, for the pair or for an atom. CCSD(T) also needs the same Hartree–Fock determinant in both bases. So under 100 eV it isn't given where a jump in the difference between their MP2 correlation energies suggests otherwise, as at about 0.2% of points. MP2 and CCSD(T) correlate the outer 27 of the 91 electrons, and are given only at distances where a gap still lies between those and the rest. In MP2 tests of four heavy pairs that freeze shallow shells, that raised the repulsion by up to 4% at 20 to 110 eV, and by up to 16% at a few eV.", "formulas": "ZBL, Kr–C and Molière aren't calculations of this pair. They're the general screened Coulomb formulas that simulators of sputtering and implantation use, with the last two on Firsov's screening length, as in SDTrimSP's manual (Mutzke et al., report IPP 2019-02).", "numerical_checks": "A sample of 89 pairs was searched again, about twice as widely. Atoms with open d shells are the hardest to search, and there is one such atom in 39 of those pairs, and two in 14. Of the sample's 1845 distances, the second search was over 0.05 eV lower at 5 (at worst by 0.08 eV, for Mg–La at 2.2 Å, or 4% of its energy of 2.11 eV), and the first at 4 (at worst by 0.12 eV, for Br–Zr at 2 Å, or 7.1% of its energy of -1.67 eV). At 24 test geometries of 12 pairs, a much finer grid, exact integrals on the same density, and dropping fewer nearly dependent functions each moved r²SCAN's repulsion by at most 0.004 eV, and at most 0.7%.", "lab_check": "This sort of pair hasn't been checked against measurements, which we have only for pairs of noble gases. Pairs of noble gases missed our check against 26 curves of 14 pairs, which were fitted to the scattering of fast beams between 1954 and 1974, and mostly come from one review (Leonas, Sov. Phys. Usp. 15, 266 (1973)). At the middles of those curves, from 0.4 to 78 eV, r²SCAN's closest approach is off by a mean 5.4% (the mark was 5%, the signed mean is +3.7% and the worst 13%), CCSD(T)'s by 5.4% and the ZBL formula's by 9.7%. In its changes between pairs, of a mean 0.61 Å, r²SCAN is off by 21% (the mark was a third), with the right sign in 219 of the 222 over 0.1 Å.", "doubts": ["Some of these results are doubtful; see the notes after them."], "free_atoms_in_r²SCAN": {"Y": {"spin": 1, "highest_filled_level_eV": -3.2}, "Te": {"spin": 2, "highest_filled_level_eV": -5.5}}, "energies_eV": [{"distance_Å": 0.35, "r²SCAN": 8064.4, "LDA": 8040.1, "PBE0": 8060.1, "ωB97M-V": 8065.8, "Hartree–Fock": 8085.5, "ZBL": 8093.2, "Kr–C": 7608.8, "Molière": 8505.9}, {"distance_Å": 0.4, "r²SCAN": 5540.5, "LDA": 5520.1, "PBE0": 5536.6, "ωB97M-V": 5541.0, "Hartree–Fock": 5556.9, "MP2": 5548.9, "CCSD(T)": 5550.8, "ZBL": 5599.5, "Kr–C": 5238.9, "Molière": 6121.5}, {"distance_Å": 0.45, "r²SCAN": 3949.8, "LDA": 3932.5, "PBE0": 3947.0, "ωB97M-V": 3950.5, "Hartree–Fock": 3965.7, "MP2": 3957.9, "CCSD(T)": 3959.3, "ZBL": 3982.8, "Kr–C": 3702.5, "Molière": 4501.9}, {"distance_Å": 0.5, "r²SCAN": 2922.8, "LDA": 2909.4, "PBE0": 2921.1, "ωB97M-V": 2924.5, "Hartree–Fock": 2936.5, "MP2": 2930.7, "CCSD(T)": 2931.8, "ZBL": 2897.3, "Kr–C": 2673.9, "Molière": 3363.9}, {"distance_Å": 0.6, "r²SCAN": 1698.8, "LDA": 1687.6, "PBE0": 1697.2, "ωB97M-V": 1700.0, "Hartree–Fock": 1711.7, "MP2": 1703.2, "CCSD(T)": 1704.8, "ZBL": 1615.6, "Kr–C": 1468.8, "Molière": 1942.5}, {"distance_Å": 0.7, "r²SCAN": 1009.8, "LDA": 1001.0, "PBE0": 1008.6, "ωB97M-V": 1011.0, "Hartree–Fock": 1020.7, "MP2": 1012.9, "CCSD(T)": 1014.6, "ZBL": 949.6, "Kr–C": 850.7, "Molière": 1157.3}, {"distance_Å": 0.8, "r²SCAN": 607.6, "LDA": 601.0, "PBE0": 606.7, "ωB97M-V": 608.6, "Hartree–Fock": 615.9, "MP2": 609.2, "CCSD(T)": 610.8, "ZBL": 580.3, "Kr–C": 512.2, "Molière": 704.5}, {"distance_Å": 0.9, "r²SCAN": 382.3, "LDA": 377.1, "PBE0": 381.7, "ωB97M-V": 383.2, "Hartree–Fock": 389.1, "MP2": 383.2, "CCSD(T)": 384.6, "ZBL": 365.8, "Kr–C": 317.2, "Molière": 435.8}, {"distance_Å": 1.0, "r²SCAN": 251.5, "LDA": 247.2, "PBE0": 251.1, "ωB97M-V": 252.4, "Hartree–Fock": 257.7, "MP2": 252.1, "CCSD(T)": 253.5, "ZBL": 236.5, "Kr–C": 200.7, "Molière": 273.0}, {"distance_Å": 1.1, "r²SCAN": 170.6, "LDA": 166.8, "PBE0": 170.2, "ωB97M-V": 171.3, "Hartree–Fock": 176.0, "MP2": 170.9, "CCSD(T)": 172.2, "ZBL": 156.3, "Kr–C": 128.9, "Molière": 172.8}, {"distance_Å": 1.2, "r²SCAN": 116.8, "LDA": 113.5, "PBE0": 116.6, "ωB97M-V": 117.8, "Hartree–Fock": 121.8, "MP2": 117.1, "CCSD(T)": 118.4, "ZBL": 105.4, "Kr–C": 83.88, "Molière": 110.2}, {"distance_Å": 1.3, "r²SCAN": 80.07, "LDA": 77.23, "PBE0": 79.9, "ωB97M-V": 81.05, "Hartree–Fock": 84.75, "MP2": 80.3, "CCSD(T)": 81.52, "ZBL": 72.39, "Kr–C": 55.09, "Molière": 70.84}, {"distance_Å": 1.4, "r²SCAN": 55.04, "LDA": 52.61, "PBE0": 54.96, "ωB97M-V": 56.0, "Hartree–Fock": 59.39, "MP2": 55.25, "CCSD(T)": 56.38, "ZBL": 50.52, "Kr–C": 36.45, "Molière": 45.79}, {"distance_Å": 1.5, "r²SCAN": 38.16, "LDA": 35.82, "PBE0": 38.1, "ωB97M-V": 38.8, "Hartree–Fock": 42.14, "MP2": 38.24, "CCSD(T)": 39.01, "ZBL": 35.8, "Kr–C": 24.27, "Molière": 29.75}, {"distance_Å": 1.6, "r²SCAN": 25.96, "LDA": 23.82, "PBE0": 25.97, "ωB97M-V": 26.52, "Hartree–Fock": 29.57, "MP2": 25.81, "CCSD(T)": 26.63, "ZBL": 25.71, "Kr–C": 16.25, "Molière": 19.41}, {"distance_Å": 1.8, "r²SCAN": 10.48, "LDA": 8.605, "PBE0": 10.33, "ωB97M-V": 10.89, "Hartree–Fock": 13.66, "MP2": 10.32, "CCSD(T)": 11.03, "ZBL": 13.74, "Kr–C": 7.369, "Molière": 8.362}, {"distance_Å": 2.0, "r²SCAN": 2.187, "LDA": 0.678, "PBE0": 2.104, "ωB97M-V": 2.659, "Hartree–Fock": 4.869, "MP2": 2.015, "CCSD(T)": 2.67, "ZBL": 7.641, "Kr–C": 3.387, "Molière": 3.647}, {"distance_Å": 2.2, "r²SCAN": -1.889, "LDA": -3.14, "PBE0": -1.922, "ωB97M-V": -1.414, "Hartree–Fock": 0.367, "MP2": -1.994, "CCSD(T)": -1.486, "ZBL": 4.379, "Kr–C": 1.573, "Molière": 1.606}, {"distance_Å": 2.4, "r²SCAN": -3.648, "LDA": -4.719, "PBE0": -3.637, "ωB97M-V": -3.16, "Hartree–Fock": -1.69, "MP2": -3.675, "CCSD(T)": -3.306, "ZBL": 2.569, "Kr–C": 0.737, "Molière": 0.714}], "closest_approach": {"about": "The turning point of a head-on collision with that energy in the centre-of-mass frame, by interpolating each method's energies.", "values": [{"energy_eV": 1, "distance_Å": {"r²SCAN": 2.045, "LDA": 1.988, "PBE0": 2.042, "ωB97M-V": 2.064, "Hartree–Fock": 2.161, "MP2": 2.038, "CCSD(T)": 2.064, "ZBL": 2.77, "Kr–C": 2.319, "Molière": 2.317}, "formulas'_errors_in_%_of_r²SCAN's_distance": {"ZBL": 35.5, "Kr–C": 13.4, "Molière": 13.3}, "of_the_methods_but_Hartree–Fock": {"spread_in_%_of_r²SCAN's_distance": 3.7, "against_ZBL": "all stop the atoms closer together"}}, {"energy_eV": 3, "distance_Å": {"r²SCAN": 1.973, "LDA": 1.925, "PBE0": 1.97, "ωB97M-V": 1.988, "Hartree–Fock": 2.066, "MP2": 1.967, "CCSD(T)": 1.989, "ZBL": 2.341, "Kr–C": 2.031, "Molière": 2.047}, "formulas'_errors_in_%_of_r²SCAN's_distance": {"ZBL": 18.7, "Kr–C": 3.0, "Molière": 3.8}, "of_the_methods_but_Hartree–Fock": {"spread_in_%_of_r²SCAN's_distance": 3.2, "against_ZBL": "all stop the atoms closer together"}}, {"energy_eV": 10, "distance_Å": {"r²SCAN": 1.809, "LDA": 1.775, "PBE0": 1.806, "ωB97M-V": 1.816, "Hartree–Fock": 1.869, "MP2": 1.806, "CCSD(T)": 1.819, "ZBL": 1.907, "Kr–C": 1.722, "Molière": 1.757}, "formulas'_errors_in_%_of_r²SCAN's_distance": {"ZBL": 5.4, "Kr–C": -4.8, "Molière": -2.8}, "of_the_methods_but_Hartree–Fock": {"spread_in_%_of_r²SCAN's_distance": 2.4, "against_ZBL": "all stop the atoms closer together"}}, {"energy_eV": 30, "distance_Å": {"r²SCAN": 1.563, "LDA": 1.545, "PBE0": 1.563, "ωB97M-V": 1.569, "Hartree–Fock": 1.596, "MP2": 1.563, "CCSD(T)": 1.57, "ZBL": 1.553, "Kr–C": 1.448, "Molière": 1.498}, "formulas'_errors_in_%_of_r²SCAN's_distance": {"ZBL": -0.7, "Kr–C": -7.4, "Molière": -4.2}, "of_the_methods_but_Hartree–Fock": {"spread_in_%_of_r²SCAN's_distance": 1.6, "against_ZBL": "they disagree on the sign"}}, {"energy_eV": 100, "distance_Å": {"r²SCAN": 1.241, "LDA": 1.233, "PBE0": 1.241, "ωB97M-V": 1.244, "Hartree–Fock": 1.254, "MP2": 1.242, "CCSD(T)": 1.245, "ZBL": 1.214, "Kr–C": 1.159, "Molière": 1.222}, "formulas'_errors_in_%_of_r²SCAN's_distance": {"ZBL": -2.2, "Kr–C": -6.6, "Molière": -1.5}, "of_the_methods_but_Hartree–Fock": {"spread_in_%_of_r²SCAN's_distance": 1.0, "against_ZBL": "all stop the atoms farther apart"}}, {"energy_eV": 300, "distance_Å": {"r²SCAN": 0.957, "LDA": 0.953, "PBE0": 0.956, "ωB97M-V": 0.958, "Hartree–Fock": 0.962, "MP2": 0.957, "CCSD(T)": 0.959, "ZBL": 0.945, "Kr–C": 0.912, "Molière": 0.98}, "formulas'_errors_in_%_of_r²SCAN's_distance": {"ZBL": -1.3, "Kr–C": -4.7, "Molière": 2.4}, "of_the_methods_but_Hartree–Fock": {"spread_in_%_of_r²SCAN's_distance": 0.6, "against_ZBL": "all stop the atoms farther apart"}}, {"energy_eV": 1000, "distance_Å": {"r²SCAN": 0.702, "LDA": 0.7, "PBE0": 0.702, "ωB97M-V": 0.702, "Hartree–Fock": 0.704, "MP2": 0.702, "CCSD(T)": 0.703, "ZBL": 0.69, "Kr–C": 0.67, "Molière": 0.729}, "formulas'_errors_in_%_of_r²SCAN's_distance": {"ZBL": -1.7, "Kr–C": -4.6, "Molière": 3.9}, "of_the_methods_but_Hartree–Fock": {"spread_in_%_of_r²SCAN's_distance": 0.4, "against_ZBL": "all stop the atoms farther apart"}}, {"energy_eV": 3000, "distance_Å": {"r²SCAN": 0.4955, "LDA": 0.4947, "PBE0": 0.4954, "ωB97M-V": 0.4956, "Hartree–Fock": 0.4963, "MP2": 0.496, "CCSD(T)": 0.496, "ZBL": 0.4944, "Kr–C": 0.482, "Molière": 0.52}, "formulas'_errors_in_%_of_r²SCAN's_distance": {"ZBL": -0.2, "Kr–C": -2.7, "Molière": 5.0}, "of_the_methods_but_Hartree–Fock": {"spread_in_%_of_r²SCAN's_distance": 0.3, "against_ZBL": "all stop the atoms farther apart"}}]}, "momentum_transfer_cross_section": {"about": "The classical scattering integral of 1 − cos θ over the impact area, at that energy in the centre-of-mass frame, by our own quadrature. A calculated curve counts only where it's positive, so the pair's attraction is left out. The nuclear stopping is the energy that the moving atom loses to one at rest, integrated over the impact area, and so is that area times half its loss in a head-on collision. It's for the elements' mean masses, and leaves out electronic stopping.", "values": [{"energy_eV": 100, "area_Å²": {"r²SCAN": 5.68, "LDA": 5.59, "PBE0": 5.67, "ωB97M-V": 5.71, "Hartree–Fock": 5.83, "MP2": 5.68, "CCSD(T)": 5.72, "ZBL": 5.36, "Kr–C": 4.83, "Molière": 5.3}, "formulas'_errors_in_%_of_r²SCAN's_area": {"ZBL": -5.6, "Kr–C": -14.9, "Molière": -6.7}, "nuclear_stopping": {"Y on Te": {"energy_in_the_laboratory_eV": 170, "eV_Å²": {"r²SCAN": 466.0, "ZBL": 440.0}}, "Te on Y": {"energy_in_the_laboratory_eV": 244, "eV_Å²": {"r²SCAN": 669.0, "ZBL": 632.0}}}}, {"energy_eV": 300, "area_Å²": {"r²SCAN": 3.48, "LDA": 3.44, "PBE0": 3.47, "ωB97M-V": 3.48, "Hartree–Fock": 3.52, "MP2": 3.48, "CCSD(T)": 3.49, "ZBL": 3.32, "Kr–C": 3.08, "Molière": 3.5}, "formulas'_errors_in_%_of_r²SCAN's_area": {"ZBL": -4.6, "Kr–C": -11.4, "Molière": 0.8}, "nuclear_stopping": {"Y on Te": {"energy_in_the_laboratory_eV": 509, "eV_Å²": {"r²SCAN": 856.0, "ZBL": 817.0}}, "Te on Y": {"energy_in_the_laboratory_eV": 731, "eV_Å²": {"r²SCAN": 1230.0, "ZBL": 1170.0}}}}, {"energy_eV": 1000, "area_Å²": {"r²SCAN": 1.88, "LDA": 1.88, "PBE0": 1.88, "ωB97M-V": 1.89, "Hartree–Fock": 1.9, "MP2": 1.89, "CCSD(T)": 1.89, "ZBL": 1.83, "Kr–C": 1.72, "Molière": 2.03}, "formulas'_errors_in_%_of_r²SCAN's_area": {"ZBL": -2.9, "Kr–C": -8.7, "Molière": 7.6}, "nuclear_stopping": {"Y on Te": {"energy_in_the_laboratory_eV": 1697, "eV_Å²": {"r²SCAN": 1550.0, "ZBL": 1500.0}}, "Te on Y": {"energy_in_the_laboratory_eV": 2435, "eV_Å²": {"r²SCAN": 2220.0, "ZBL": 2160.0}}}}, {"energy_eV": 3000, "area_Å²": {"r²SCAN": 1.0, "LDA": 0.999, "PBE0": 1.0, "ωB97M-V": 1.0, "Hartree–Fock": 1.01, "MP2": 1.0, "CCSD(T)": 1.0, "ZBL": 0.978, "Kr–C": 0.927, "Molière": 1.1}, "formulas'_errors_in_%_of_r²SCAN's_area": {"ZBL": -2.4, "Kr–C": -7.5, "Molière": 9.4}, "nuclear_stopping": {"Y on Te": {"energy_in_the_laboratory_eV": 5090, "eV_Å²": {"r²SCAN": 2470.0, "ZBL": 2410.0}}, "Te on Y": {"energy_in_the_laboratory_eV": 7306, "eV_Å²": {"r²SCAN": 3550.0, "ZBL": 3460.0}}}}]}, "electronic_states": {"about": "In r²SCAN. The screening is the energy as a share of the bare nuclei's repulsion. The spin is the excess of electrons with one spin over those with the other, or 2S. Where S² is well over S(S + 1), the determinant mixes several spin states, and its spin needn't be the true ground state's. Other methods' spins are given where their lowest configuration's differs. A dipole is positive if the second atom's end is. The next configuration's energy is over the lowest's, and is given only where one that was run lies within 1 eV. It has to differ in its numbers of σ, π, δ or φ electrons, or of doubly filled orbitals.", "values": [{"distance_Å": 0.35, "screening": 0.0967, "electrons": "33 σ, 38 π, 16 δ, 4 φ", "spin": 3, "S²": 3.76, "highest_filled_level_eV": -4.37, "dipole_D": -2.27, "next_configuration_eV": 0.61, "starts_tried": 21}, {"distance_Å": 0.4, "screening": 0.0759, "electrons": "35 σ, 36 π, 16 δ, 4 φ", "spin": 1, "S²": 0.75, "highest_filled_level_eV": -3.27, "dipole_D": 0.09, "spin_in_other_methods": {"Hartree–Fock": 3}, "next_configuration_eV": 0.06, "starts_tried": 24}, {"distance_Å": 0.45, "screening": 0.0609, "electrons": "36 σ, 36 π, 15 δ, 4 φ", "spin": 1, "S²": 0.76, "highest_filled_level_eV": -3.66, "dipole_D": -0.57, "spin_in_other_methods": {"Hartree–Fock": 3}, "next_configuration_eV": 0.46, "starts_tried": 25}, {"distance_Å": 0.5, "screening": 0.05, "electrons": "36 σ, 38 π, 14 δ, 3 φ", "spin": 5, "S²": 8.76, "highest_filled_level_eV": -4.46, "dipole_D": -3.45, "next_configuration_eV": 0.77, "starts_tried": 28}, {"distance_Å": 0.6, "screening": 0.0349, "electrons": "36 σ, 40 π, 15 δ", "spin": 1, "S²": 0.75, "highest_filled_level_eV": -4.55, "dipole_D": -3.83, "next_configuration_eV": 0.32, "starts_tried": 22}, {"distance_Å": 0.7, "screening": 0.0242, "electrons": "36 σ, 40 π, 15 δ", "spin": 1, "S²": 0.75, "highest_filled_level_eV": -3.82, "dipole_D": -3.49, "starts_tried": 16}, {"distance_Å": 0.8, "screening": 0.0166, "electrons": "36 σ, 40 π, 15 δ", "spin": 1, "S²": 0.75, "highest_filled_level_eV": -3.52, "dipole_D": -3.29, "starts_tried": 14}, {"distance_Å": 0.9, "screening": 0.0118, "electrons": "36 σ, 40 π, 15 δ", "spin": 1, "S²": 0.75, "highest_filled_level_eV": -3.4, "dipole_D": -3.48, "starts_tried": 14}, {"distance_Å": 1.0, "screening": 0.00861, "electrons": "36 σ, 40 π, 15 δ", "spin": 1, "S²": 0.75, "highest_filled_level_eV": -3.13, "dipole_D": -3.62, "starts_tried": 14}, {"distance_Å": 1.1, "screening": 0.00643, "electrons": "36 σ, 40 π, 15 δ", "spin": 1, "S²": 0.75, "highest_filled_level_eV": -2.74, "dipole_D": -3.46, "spin_in_other_methods": {"Hartree–Fock": 3}, "next_configuration_eV": 0.27, "starts_tried": 15}, {"distance_Å": 1.2, "screening": 0.0048, "electrons": "37 σ, 40 π, 14 δ", "spin": 3, "S²": 3.76, "highest_filled_level_eV": -3.63, "dipole_D": -0.59, "next_configuration_eV": 0.58, "starts_tried": 17}, {"distance_Å": 1.3, "screening": 0.00356, "electrons": "37 σ, 40 π, 14 δ", "spin": 3, "S²": 3.76, "highest_filled_level_eV": -3.74, "dipole_D": -0.98, "starts_tried": 16}, {"distance_Å": 1.4, "screening": 0.00264, "electrons": "37 σ, 40 π, 14 δ", "spin": 3, "S²": 3.76, "highest_filled_level_eV": -3.26, "dipole_D": -1.1, "next_configuration_eV": 0.66, "starts_tried": 17}, {"distance_Å": 1.5, "screening": 0.00196, "electrons": "38 σ, 40 π, 13 δ", "spin": 1, "S²": 1.21, "highest_filled_level_eV": -3.5, "dipole_D": 0.73, "spin_in_other_methods": {"Hartree–Fock": 3}, "next_configuration_eV": 0.01, "starts_tried": 20}, {"distance_Å": 1.6, "screening": 0.00142, "electrons": "38 σ, 40 π, 13 δ", "spin": 3, "S²": 3.76, "highest_filled_level_eV": -3.29, "dipole_D": -1.02, "spin_in_other_methods": {"LDA": 1, "PBE0": 1, "ωB97M-V": 1, "MP2": 1, "CCSD(T)": 1}, "next_configuration_eV": 0.3, "starts_tried": 21}, {"distance_Å": 1.8, "screening": 0.000646, "electrons": "39 σ, 40 π, 12 δ", "spin": 1, "S²": 0.76, "highest_filled_level_eV": -3.92, "dipole_D": -2.78, "next_configuration_eV": 0.76, "starts_tried": 15}, {"distance_Å": 2.0, "screening": 0.00015, "electrons": "39 σ, 40 π, 12 δ", "spin": 1, "S²": 0.75, "highest_filled_level_eV": -3.86, "dipole_D": -4.26, "starts_tried": 14}, {"distance_Å": 2.2, "screening": -0.000142, "electrons": "39 σ, 40 π, 12 δ", "spin": 1, "S²": 0.75, "highest_filled_level_eV": -3.98, "dipole_D": -5.08, "starts_tried": 14}, {"distance_Å": 2.4, "screening": -0.0003, "electrons": "39 σ, 40 π, 12 δ", "spin": 1, "S²": 0.75, "highest_filled_level_eV": -4.17, "dipole_D": -5.79, "next_configuration_eV": 0.96, "starts_tried": 14}]}, "convergence_with_the_basis": [{"distance_Å": 0.5, "r²SCAN_eV": {"double_zeta": 2949.0, "triple_zeta": 2922.8, "quadruple_zeta": 2910.8}, "triple_over_quadruple_in_%": 0.4}, {"distance_Å": 1.0, "r²SCAN_eV": {"double_zeta": 253.8, "triple_zeta": 251.5, "quadruple_zeta": 250.5}, "triple_over_quadruple_in_%": 0.4}, {"distance_Å": 1.6, "r²SCAN_eV": {"double_zeta": 26.12, "triple_zeta": 25.96, "quadruple_zeta": 25.79}, "triple_over_quadruple_in_%": 0.6}, {"distance_Å": 2.0, "r²SCAN_eV": {"double_zeta": 2.18, "triple_zeta": 2.187, "quadruple_zeta": 2.16}, "triple_over_quadruple_in_%": 1.3}], "against_VASP": {"about": "How close VASP's PAW files can come. These are other runs than those above: r²SCAN without spin and with Fermi smearing of 0.3 eV, for the pair and its atoms, so that both codes treat spin and occupations alike. The values are free energies. VASP had its PBE-made files, a cubic box of 11 Å and the stated cutoff. Its error is against PySCF with all electrons, and includes those of its frozen cores, its overlapping spheres, its cutoff and its box, and that of PySCF's basis. The box's reached 3.5% in tests with Cs, at 3 eV. VASP's error is given as a percentage only where the all-electron repulsion is over 3 eV. A null is a run that didn't converge or finish, as VASP's may not where its spheres overlap far.", "values": [{"distance_Å": 1.0, "all_electrons_eV": 251.5, "VASP_eV": {"Y_sv and Te at 400 eV": 113.4, "Y_sv_GW and Te_sv_GW at 900 eV": 265.6}, "error_in_%": {"Y_sv and Te at 400 eV": -54.9, "Y_sv_GW and Te_sv_GW at 900 eV": 5.6}}, {"distance_Å": 1.1, "all_electrons_eV": 170.5, "VASP_eV": {"Y_sv and Te at 400 eV": 82.24, "Y_sv_GW and Te_sv_GW at 900 eV": 175.4}, "error_in_%": {"Y_sv and Te at 400 eV": -51.8, "Y_sv_GW and Te_sv_GW at 900 eV": 2.9}}, {"distance_Å": 1.2, "all_electrons_eV": 117.1, "VASP_eV": {"Y_sv and Te at 400 eV": 62.77, "Y_sv_GW and Te_sv_GW at 900 eV": 118.2}, "error_in_%": {"Y_sv and Te at 400 eV": -46.4, "Y_sv_GW and Te_sv_GW at 900 eV": 0.9}}, {"distance_Å": 1.3, "all_electrons_eV": 80.71, "VASP_eV": {"Y_sv and Te at 400 eV": 49.99, "Y_sv_GW and Te_sv_GW at 900 eV": 80.85}, "error_in_%": {"Y_sv and Te at 400 eV": -38.1, "Y_sv_GW and Te_sv_GW at 900 eV": 0.2}}, {"distance_Å": 1.4, "all_electrons_eV": 55.53, "VASP_eV": {"Y_sv and Te at 400 eV": 40.08, "Y_sv_GW and Te_sv_GW at 900 eV": 55.46}, "error_in_%": {"Y_sv and Te at 400 eV": -27.8, "Y_sv_GW and Te_sv_GW at 900 eV": -0.1}}, {"distance_Å": 1.5, "all_electrons_eV": 38.22, "VASP_eV": {"Y_sv and Te at 400 eV": 31.06, "Y_sv_GW and Te_sv_GW at 900 eV": 38.06}, "error_in_%": {"Y_sv and Te at 400 eV": -18.7, "Y_sv_GW and Te_sv_GW at 900 eV": -0.4}}, {"distance_Å": 1.6, "all_electrons_eV": 26.03, "VASP_eV": {"Y_sv and Te at 400 eV": 22.75, "Y_sv_GW and Te_sv_GW at 900 eV": 25.87}, "error_in_%": {"Y_sv and Te at 400 eV": -12.6, "Y_sv_GW and Te_sv_GW at 900 eV": -0.6}}, {"distance_Å": 1.8, "all_electrons_eV": 10.47, "VASP_eV": {"Y_sv and Te at 400 eV": 9.976, "Y_sv_GW and Te_sv_GW at 900 eV": 10.35}, "error_in_%": {"Y_sv and Te at 400 eV": -4.7, "Y_sv_GW and Te_sv_GW at 900 eV": -1.1}}, {"distance_Å": 2.0, "all_electrons_eV": 2.212, "VASP_eV": {"Y_sv and Te at 400 eV": 2.171, "Y_sv_GW and Te_sv_GW at 900 eV": 2.147}}, {"distance_Å": 2.2, "all_electrons_eV": -1.867, "VASP_eV": {"Y_sv and Te at 400 eV": -1.885, "Y_sv_GW and Te_sv_GW at 900 eV": -1.893}}, {"distance_Å": 2.4, "all_electrons_eV": -3.633, "VASP_eV": {"Y_sv and Te at 400 eV": -3.637, "Y_sv_GW and Te_sv_GW at 900 eV": -3.635}}]}, "notes_on_the_results": {"doubts": ["At 1.5 Å a coupled-cluster amplitude is over 0.25, so one determinant describes the pair poorly, and MP2 and CCSD(T) are less sure there."]}, "run_times": ["a free atom's levels in PySCF, in r²SCAN and then Hartree–Fock, to choose its frozen core, 2 runs (1 atoms): 4 to 5 s each on 16 vCPUs (AMD EPYC).", "all-electron runs of a free atom in PySCF: a search of its configurations in r²SCAN, and then LDA, PBE0, ωB97M-V, Hartree–Fock, MP2 and CCSD(T), 2 runs (1 atoms): 67 to 101 s each on 16 vCPUs (AMD EPYC).", "all-electron runs of the pair at each distance in PySCF: a search of its configurations in r²SCAN, and then LDA, PBE0, ωB97M-V, Hartree–Fock, MP2 and CCSD(T) (2 atoms): 5,193 s on 32 vCPUs (AMD EPYC).", "a search of the pair's configurations, in all-electron Hartree–Fock in PySCF (2 atoms): 3,065 s on 16 vCPUs (AMD EPYC).", "all-electron runs of a free atom in PySCF, from each high-spin filling of its s and d orbitals: r²SCAN, LDA, PBE0, ωB97M-V, Hartree–Fock, MP2 and CCSD(T) (1 atoms): 120 s on 16 vCPUs (AMD EPYC).", "all-electron r²SCAN single points without spin in PySCF, of the pair and its atoms (2 atoms): 174 s on 16 vCPUs (AMD EPYC)."]}